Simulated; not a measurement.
{"material": "Al0.67Sc0.33N with Zn on 2.08% of the cation sites and Si on 2.08% of the cation sites, stress-free", "wanted": "its permittivity, stiffness and piezoelectric constants", "series": ["Al0.67Sc0.33N with 1 X on cation sites and 1 Si on cation sites, in a cell of 48 formula units, stress-free: the element X changes", "Al0.67Sc0.33N with 1 Zn on cation sites and 1 X on cation sites, in a cell of 48 formula units, stress-free: the element X changes", "Al0.67Sc0.33N with n Zn on cation sites and n Si on cation sites, in a cell of 48 formula units, stress-free: the number n changes"], "method": "Plane-wave PAW DFT in our DFT code, at 0 K, in a neutral periodic cell of 48 formula units, Al30Sc16SiZnN48, with a smooth cutoff centred at 570 eV (510 in HSE06). Structures were searched with the learned potential PET-MAD, and relaxed on the forces of r²SCAN+rVV10. The cations are in one fixed quasi-random arrangement. The cell's a and c are relaxed, and it keeps its hexagonal shape. Values in r²SCAN, PBEsol, LDA and HSE06 are each relaxed again in that functional, on its own lattice. Gaps are between the last filled and the first empty level on four k-points that include Γ, after a search for lower electronic states. Optical permittivities and Born charges are by perturbation theory, on k-points that our DFT code refines. The ions' harmonic response, the stiffness and the Berry phases are by finite differences on the k-point (¼, ¼, ¼), and in HSE06 on those four points.", "definitions": "Permittivities are relative and at fixed strain, stiffnesses are at fixed field, and piezoelectric constants are the proper ones. All are those of one domain, with no part from moving walls, hopping defects or a change of phase. Axis 3 is c, from a cation to the anion that it bonds along c, and the tensors are averaged about it. d33f = e33/C33 and e31f = e31 − e33·C13/C33 are a clamped film's, kt² = e33²/(e33² + ε₀·ε33·C33), and the sound speed is the longitudinal one at open circuit. The effective polar frequency is that at which one vibration with all the Born charges' strength would give the ions' part of the permittivity. The shifts are means along axis 3, for a field or a strain along it, and linearity is tested only there. Coordinations are Hoppe's effective ones.", "known_errors": ["Mean errors of r²SCAN+rVV10 against measurements at room temperature, with marks that were set beforehand: undoped wurtzites' stiffness, 5% on 15 values (mark 10%); undoped wurtzites' piezoelectric constants, 17% on 6 values (mark 20%); undoped wurtzites' static permittivity, 8% on 5 values (mark 15%); AlScN's stiffness, 5% on 14 values (mark 10%) and 8% on 6 changes with doping (mark 50%); AlScN's piezoelectric constants e, 10% on 11 values (mark 20%) and 22% on 2 changes with doping (mark 50%); AlScN's piezoelectric constants d, 13% on 7 values (mark 30%); d33 in wurtzite alloys other than AlScN, 57% on 4 values (mark 30%), which misses; their gain in d33, 37% on 6 changes with doping (mark 50%); AlN alloys' coupling, 36% on 7 values (mark 30%) and 65% on 2 changes with doping (mark 50%), which misses; AlN alloys' sound speed, 6% on 5 values (mark 7%) and 20% on 3 changes with doping (mark 50%); AlN alloys' static permittivity, 19% on 8 values (mark 20%); wurtzites' optical permittivity, 12% on 11 values (mark 10%) and 37% on 5 changes with doping (mark 50%), which misses.", "For AlN and its alloys alone, the sizes were off by these amounts: static permittivity −35 to +15% (9 values); constants e −13 to +24% (14 values); constants d −22 to +28% (9 values); coupling −4 to +94% (7 values); stiffness −16 to +14% (19 values); optical permittivity −6 to −3% (3 values).", "Most alloys' measured values are films' or resonators', and laboratories differ by up to about half, so that error may not all be the method's. Strained films, GaN's piezoelectric constants and hosts other than AlN, GaN and ZnO weren't checked against measurements.", "Against denser k-meshes, in three alloys, the semilocal permittivities, stiffnesses and e33 moved by 0.2% at most, and the shears' e by under 2%.", "In 8 polar cells VASP, along our DFT code's patterns of shifts, differed on average by 12.6% in the ions' part of ε33, 1.2% in e33 and 0.3% in C33.", "In 12 nitride alloys, the standard deviation between two or three quasi-random arrangements was 0 to 8% in e33, 1 to 12% in d33f and 0 to 5% in ε33."], "phases": {"wurtzite": {"static_permittivity_33": {"r²SCAN+rVV10": 13.22, "r²SCAN": 13.16, "PBEsol": 14.22, "LDA": 14.08, "HSE06": 13.02}, "static_permittivity_11": {"r²SCAN+rVV10": 9.49, "r²SCAN": 9.53, "PBEsol": 10.05, "LDA": 9.86, "HSE06": 9.29}, "optical_permittivity_33": {"r²SCAN+rVV10": 5.26, "r²SCAN": 5.24, "PBEsol": 5.77, "LDA": 5.71, "HSE06": 5.0}, "optical_permittivity_11": {"r²SCAN+rVV10": 5.0, "r²SCAN": 4.98, "PBEsol": 5.44, "LDA": 5.39, "HSE06": 4.76}, "e33_C_per_m2": {"r²SCAN+rVV10": 2.54, "r²SCAN": 2.42, "PBEsol": 2.69, "LDA": 2.87, "HSE06": 2.54}, "e31_C_per_m2": {"r²SCAN+rVV10": -0.73, "r²SCAN": -0.7, "PBEsol": -0.76, "LDA": -0.8, "HSE06": -0.71}, "e15_C_per_m2": {"r²SCAN+rVV10": -0.25, "r²SCAN": -0.24, "PBEsol": -0.26, "LDA": -0.27, "HSE06": -0.24}, "d33_pm_per_V": {"r²SCAN+rVV10": 22.3, "r²SCAN": 20.2, "PBEsol": 29.0, "LDA": 32.2, "HSE06": 22.3}, "d31_pm_per_V": {"r²SCAN+rVV10": -8.1, "r²SCAN": -7.3, "PBEsol": -10.4, "LDA": -11.5, "HSE06": -8.0}, "d15_pm_per_V": {"r²SCAN+rVV10": -2.5, "r²SCAN": -2.4, "PBEsol": -2.7, "LDA": -2.7, "HSE06": -2.4}, "d33f_pm_per_V": {"r²SCAN+rVV10": 12.08, "r²SCAN": 11.32, "PBEsol": 14.4, "LDA": 15.17, "HSE06": 12.13}, "e31f_C_per_m2": {"r²SCAN+rVV10": -2.34, "r²SCAN": -2.17, "PBEsol": -2.65, "LDA": -2.94, "HSE06": -2.33}, "thickness_coupling_kt2_percent": {"r²SCAN+rVV10": 20.8, "r²SCAN": 19.1, "PBEsol": 23.6, "LDA": 25.9, "HSE06": 21.1}, "C33_GPa": {"r²SCAN+rVV10": 210, "r²SCAN": 214, "PBEsol": 187, "LDA": 189, "HSE06": 209}, "C11_GPa": {"r²SCAN+rVV10": 310, "r²SCAN": 309, "PBEsol": 294, "LDA": 308, "HSE06": 313}, "C12_GPa": {"r²SCAN+rVV10": 150, "r²SCAN": 146, "PBEsol": 147, "LDA": 158, "HSE06": 148}, "C13_GPa": {"r²SCAN+rVV10": 133, "r²SCAN": 130, "PBEsol": 132, "LDA": 141, "HSE06": 133}, "C44_GPa": {"r²SCAN+rVV10": 100, "r²SCAN": 100, "PBEsol": 94, "LDA": 99, "HSE06": 102}, "sound_speed_along_c_km_per_s": {"r²SCAN+rVV10": 8.77, "r²SCAN": 8.78, "PBEsol": 8.42, "LDA": 8.49, "HSE06": 8.77}, "gap_eV": {"r²SCAN+rVV10": 3.53, "r²SCAN": 3.56, "PBEsol": 3.09, "LDA": 3.04, "HSE06": 4.46}, "lattice_constants_A": {"r²SCAN+rVV10": [3.259, 5.002], "r²SCAN": [3.262, 5.02], "PBEsol": [3.265, 4.985], "LDA": [3.242, 4.929], "HSE06": [3.261, 5.003]}, "what_explains_them_in_r²SCAN+rVV10": {"c_over_a": 1.535, "mean_u": 0.3943, "least_and_most_buckling_of_a_column_A": [0.34, 0.62], "volume_per_cation_site_A3": 23.01, "density_g_per_cm3": 3.45, "by_element": {"Al": {"coordination": 4.0, "bond_A": 1.905, "bader_charge_e": 2.49, "born_charge_11_33_e": [2.65, 2.78], "shift_against_N_pm_per_MV_per_cm": 0.28, "shift_against_N_pm_per_percent_of_strain": 1.08}, "Sc": {"coordination": 4.0, "bond_A": 2.073, "bader_charge_e": 1.88, "born_charge_11_33_e": [2.98, 3.25], "shift_against_N_pm_per_MV_per_cm": 0.45, "shift_against_N_pm_per_percent_of_strain": 2.3}, "Zn": {"coordination": 3.9, "bond_A": 2.038, "bader_charge_e": 1.07, "born_charge_11_33_e": [1.76, 1.87], "shift_against_N_pm_per_MV_per_cm": 0.38, "shift_against_N_pm_per_percent_of_strain": 1.0}, "Si": {"coordination": 4.0, "bond_A": 1.791, "bader_charge_e": 3.13, "born_charge_11_33_e": [3.19, 3.46], "shift_against_N_pm_per_MV_per_cm": 0.19, "shift_against_N_pm_per_percent_of_strain": 0.56}, "N": {"coordination": 3.8, "bond_A": 1.942, "bader_charge_e": -2.27, "born_charge_11_33_e": [-2.75, -2.93]}}, "largest_shear_stress_that_the_held_shape_leaves_GPa": 0.7, "effective_polar_frequency_11_33_per_cm": [611, 488], "ions'_part_of_the_permittivity_33": {"linear": 7.96, "between fields of ±1 MV/cm": 7.94}, "with_the_ions_clamped": {"e33_C_per_m2": -0.53, "C33_GPa": 366}, "ions'_part_of_e33_C_per_m2": {"linear": 3.07, "between strains of ±0.5%": 3.07}}}}, "changes": {"from": "AlN with Sc on 33.3% of the cation sites, stress-free", "the wurtzite phase's static permittivity along c": {"r²SCAN+rVV10": 0.29, "r²SCAN": 0.27, "PBEsol": 0.31, "LDA": 0.32, "HSE06": 0.24, "methods_agree_on_the_sign": "yes"}, "the wurtzite phase's e33, in C/m²": {"r²SCAN+rVV10": 0.02, "r²SCAN": 0.01, "PBEsol": 0.0, "LDA": 0.02, "HSE06": 0.01, "methods_agree_on_the_sign": "too close to tell"}, "the wurtzite phase's d33 with its plane clamped, in pm/V": {"r²SCAN+rVV10": 0.02, "r²SCAN": 0.0, "PBEsol": -0.12, "LDA": -0.12, "HSE06": -0.04, "methods_agree_on_the_sign": "too close to tell"}, "the wurtzite phase's thickness coupling kt², in %": {"r²SCAN+rVV10": -0.2, "r²SCAN": -0.2, "PBEsol": -0.4, "LDA": -0.5, "HSE06": -0.3, "methods_agree_on_the_sign": "yes"}, "the wurtzite phase's C33, in GPa": {"r²SCAN+rVV10": 1, "r²SCAN": 1, "PBEsol": 2, "LDA": 2, "HSE06": 1, "methods_agree_on_the_sign": "too close to tell"}}, "r²SCAN+rVV10_structure_of_the_wurtzite_phase": {"cell_A": [[9.778, 0.0, 0.0], [0.0, 11.291, 0.0], [0.0, 0.0, 10.005]], "fractional_positions": {"Al": "0.9990 0.0098 0.0019; 0.1665 0.2438 0.0022; 0.9973 0.1613 0.2517; 0.9928 0.0075 0.5041; 0.1536 0.2528 0.5023; 0.9959 0.1706 0.7536; 0.1630 0.4098 0.7555; 0.1585 0.9267 0.2568; 0.9897 0.4936 0.5107; 0.9936 0.6698 0.7405; 0.1588 0.9207 0.7502; 0.3332 0.1689 0.2622; 0.5074 0.4093 0.2591; 0.5099 0.2490 0.4994; 0.3389 0.4957 0.0071; 0.5031 0.7465 0.9986; 0.5106 0.9195 0.2592; 0.5133 0.7494 0.5058; 0.5061 0.9115 0.7461; 0.8327 0.2452 0.9989; 0.6701 0.1623 0.2588; 0.6744 0.9984 0.5043; 0.8325 0.2504 0.5037; 0.6722 0.1657 0.7484; 0.6590 0.4981 0.9969; 0.8366 0.9216 0.2580; 0.6787 0.5011 0.5047; 0.8296 0.7511 0.5083; 0.6745 0.6681 0.7530; 0.8382 0.9227 0.7480", "Sc": "0.1597 0.4107 0.2399; 0.9974 0.4963 0.9810; 0.1589 0.7548 0.0039; 0.1565 0.7537 0.4872; 0.3340 0.9967 0.0047; 0.5011 0.2530 0.0022; 0.3367 0.9982 0.4852; 0.3297 0.1633 0.7356; 0.5039 0.4181 0.7380; 0.3398 0.6723 0.2412; 0.3300 0.4952 0.4872; 0.3310 0.6697 0.7474; 0.6701 0.9993 0.9970; 0.8312 0.4115 0.2481; 0.8343 0.7556 0.9918; 0.6720 0.6682 0.2463", "Zn": "0.9932 0.6692 0.2593", "Si": "0.8308 0.4133 0.7539", "N": "0.9972 0.0032 0.1935; 0.1655 0.2302 0.1928; 0.9924 0.1687 0.4439; 0.1435 0.4120 0.4476; 0.9976 0.0096 0.6931; 0.1478 0.2543 0.6912; 0.9991 0.1731 0.9433; 0.1821 0.4062 0.9496; 0.9934 0.5044 0.1821; 0.1636 0.7658 0.2140; 0.9809 0.6545 0.4696; 0.1477 0.9319 0.4430; 0.9879 0.4893 0.7118; 0.1519 0.7587 0.7009; 0.9990 0.6660 0.9263; 0.1537 0.9291 0.9400; 0.3382 0.0022 0.2250; 0.5029 0.2446 0.2144; 0.3308 0.1855 0.4562; 0.5211 0.4126 0.4537; 0.3342 0.9822 0.6968; 0.5149 0.2424 0.6894; 0.3261 0.1684 0.9431; 0.4979 0.4257 0.9423; 0.3472 0.4877 0.2037; 0.5076 0.7680 0.1856; 0.3482 0.6753 0.4541; 0.5221 0.9091 0.4476; 0.3155 0.4931 0.6934; 0.5177 0.7493 0.6941; 0.3394 0.6598 0.9648; 0.5020 0.9022 0.9337; 0.6701 0.0028 0.2072; 0.8328 0.2346 0.1885; 0.6727 0.1634 0.4502; 0.8322 0.4119 0.4558; 0.6711 0.0016 0.6968; 0.8329 0.2602 0.6970; 0.6758 0.1716 0.9351; 0.8136 0.4059 0.9301; 0.6555 0.4905 0.1846; 0.8356 0.7674 0.1959; 0.6716 0.6635 0.4561; 0.8365 0.9170 0.4512; 0.6948 0.5029 0.6957; 0.8311 0.7567 0.7016; 0.6583 0.6578 0.9430; 0.8483 0.9298 0.9341"}}, "run_times": ["one phase's search with PET-MAD, and its r²SCAN+rVV10 relaxations in our DFT code, 2 runs (96 atoms): 171 to 179 s each on 8 vCPUs (Intel Xeon).", "r²SCAN+rVV10 relaxations and responses to fields and strains, for 1 phase, in our DFT code (96 atoms): 2,085 s on 16 vCPUs (Intel Xeon).", "the phases relaxed again in r²SCAN, in our DFT code, with steps from PET-MAD (96 atoms): 43 s on 8 vCPUs (Intel Xeon).", "r²SCAN relaxations and responses to fields and strains, for 1 phase, in our DFT code (96 atoms): 439 s on 16 vCPUs (AMD EPYC).", "the phases relaxed again in PBEsol, in our DFT code, with steps from PET-MAD (96 atoms): 52 s on 8 vCPUs (Intel Xeon).", "PBEsol relaxations and responses to fields and strains, for 1 phase, in our DFT code (96 atoms): 379 s on 16 vCPUs (AMD EPYC).", "the phases relaxed again in LDA, in our DFT code, with steps from PET-MAD (96 atoms): 96 s on 8 vCPUs (Intel Xeon).", "LDA relaxations and responses to fields and strains, for 1 phase, in our DFT code (96 atoms): 289 s on 16 vCPUs (AMD EPYC).", "HSE06 relaxations and responses to fields and strains, for 1 phase, in our DFT code (96 atoms): 143 s on one H100."]}